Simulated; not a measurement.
{"formula": "SrCuInS3", "space_group": "P2_1/m", "property": "point defect", "of": {"defect": "In on Sr's site"}, "method": {"name": "HSE06 supercell at one k-point, with the atoms held where r²SCAN left them after a search in PBEsol, and corrected for its size", "program": "VASP 6.6.1, with our DFT code for the band gap and the permittivities, and pydefect 0.10.1 for the correction"}, "notes": ["Charges from +1 to −1 were calculated, in a supercell of 48 atoms whose images lie 10.2 Å apart. There, at one mean-value k-point, away from Γ, VASP relaxed ten defect structures with PBEsol, and then, with r²SCAN, the best at each charge that the defect held. A relaxation stops, often at its first step in the second functional, once it is predicted to gain under 4 meV more in the first or 8 meV in the second, and that gain is counted. One that runs out of steps may have up to 50 meV left. The size correction (after Kumagai and Oba) uses a static permittivity of 12 to 21 by axis.", "Only the nearest neighbours are listed, so longer bonds may be left out.", "The remaining notes are on the crystal's structure and ground state.", "r²SCAN puts Cu's and Ag's filled d levels too high, so such a compound's gap is typically 0.6 to 1.1 eV too narrow, and can close."], "caution": "Some of these results are doubtful; see the notes after them.", "values": {"host_band_gap_eV": 1.67, "stable_charges": [0, -1], "further_charges_may_be_stable": true, "transition_levels": [{"charges": "0/-1", "above_valence_band_eV": null, "below_conduction_band_eV": null}]}, "structure": {"cell": {"a": 8.117, "b": 3.914, "c": 8.478, "beta": 104.28}, "sites": [["Sr", "2e", 0.1881, 0.25, 0.2435], ["Cu", "2e", 0.0696, 0.25, 0.5795], ["In", "2e", 0.667, 0.25, 0.1561], ["S", "2e", 0.1117, 0.25, 0.8631], ["S", "2e", 0.56, 0.25, 0.8422], ["S", "2e", 0.7754, 0.25, 0.4702]], "relaxed_in": "r²SCAN", "starting_structure": "a calculated one from the Open Quantum Materials Database"}, "ground_state": {"method": "r²SCAN", "program": "our DFT code", "energy_above_hull_meV_per_atom": 48, "magnetic_order": "none"}, "notes_on_the_results": {"notes": ["VASP then ran HSE06 on two of the defect's structures and on the perfect cell, with the atoms held. Those are the states that were stable in r²SCAN or might become so, and the hybrid hasn't tested any other charge. The valence-band top is the perfect cell's highest level, moved by r²SCAN's step from its k-point to the true top, and the gap of 1.7 eV is HSE06's by our DFT code.", "A carrier is widely spread in the hybrid. In so small a cell its exchange with itself and the size correction then make its level too deep, so that isn't settled. In our tests such acceptors came out 0.15 to 0.35 eV deeper than measured.", "As the Fermi level rises through the gap, the defect's charge goes from 0 to −1. (0/−1) isn't settled, and came out 0.16 eV above the valence-band top and 1.50 eV below the conduction-band bottom. No positive state was found to be stable in the gap.", "Counting from the valence-band top, the study from r²SCAN's energies, in the same gap, has (0/−1) not settled.", "At a charge of 0, with one unpaired electron and 33% of the atoms' spin on one In and two Cu, it has 7 S at 3.08 to 3.15 Å and 3 Cu at 3.10 to 3.47 Å, where Sr had 7 S at 3.05 to 3.13 Å and 3 Cu at 3.22 to 3.46 Å. At a charge of −1, it has 3 Cu at 3.11 to 3.44 Å, 7 S at 3.13 to 3.18 Å and 2 Sr at 3.82 Å, where Sr had 7 S at 3.05 to 3.13 Å, 3 Cu at 3.22 to 3.46 Å and 2 Sr at 3.91 Å.", "At a charge of 0 a carrier has a wide orbital, which in so small a cell gains up to 0.13 eV too much by exchange with itself, so it may be bound that much less. At a charge of 0 the structure wasn't relaxed in the hybrid, and may spread the hole too far in so polar a crystal, so its level may be deeper.", "The study in r²SCAN has this doubt. By a count of its electrons it could be a donor, but no run at a positive charge gave a state that is counted. r²SCAN's valence band lies above HSE06's, and may cover a donor level. So any level near that band may be wrong, and a positive charge may be stable."], "on_the_method": {"known_error": "This sort of defect wasn't checked systematically, but donors' levels deeper than 0.1 eV were 0.3 eV from measured ones on average, and anion vacancies' 0.5 eV."}}, "run_times": {"this_property": ["Our DFT code, r²SCAN single point (12 atoms, 36 k-points): 11 s on 4 vCPUs (Intel Xeon).", "Our DFT code, HSE06 single point with band energies (12 atoms, 70 k-points, bands at 1 k-point): 97 s on 16 vCPUs (AMD EPYC).", "Our DFT code, r²SCAN single point with band energies (12 atoms, 72 k-points, bands at 4 k-points): 20 s on 4 vCPUs (Intel Xeon).", "Our DFT code, r²SCAN DFPT Γ-point phonons, permittivity and Born charges with their ground state (12 atoms, 80 k-points, further k-points of its own for the field's response): 91 s on 16 vCPUs (Intel Xeon).", "pydefect, finite-size charge corrections, 14 runs: 2 s each on 4 vCPUs (Intel Xeon), summing to 28 s.", "Its runs, timed or not, include those on the perfect crystal, and the semilocal search for the defect's structures."]}}